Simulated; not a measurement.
{"formula": "Hf2GeSb", "space_group": "R3m", "property": "optical response and colour of a metal", "method": {"name": "r²SCAN", "program": "dft", "known_error": "In our tests on 21 metals, its reflectance near 633 nm missed the measured one by 4 percentage points in the median, but by 19 to 28 in copper, TiN and AuAl₂, and in an earlier test by 38 in VN."}, "notes": ["The spectrum is that of independent particles, without local fields or spin–orbit coupling. The free electrons' damping isn't calculated, but taken as 0.1 eV. The transitions between bands are smeared by 0.1 eV, and their lifetimes, which would smooth peaks and dips, are left out.", "A reflectance is a flat surface's at normal incidence, and the colour is that of its mirror reflection in daylight. They and ε are means over polarisations. The film is free-standing and has that mean ε, and the sunlight is AM1.5G. The sphere is far smaller than the wavelength, and a value for a range is a mean over photon energy. The dip is the lowest clear local minimum from 390 to 750 nm, and its place is only rough.", "The lowest plasmon is taken as the first energy at which ε₁ rises through zero with an ε₂ under 2, or under 5 if that zero is sharp. The strongest peak of energy loss can lie far higher. Over 8 eV ε₁ often grazes zero, so the plasmon can be many eV wide, and another zero could have counted. Its energy hasn't been tested against measurement."], "caution": "The crystal's structure or ground state is in some doubt; see the notes after the results.", "structure": {"cell": {"a": 3.909, "c": 20.014}, "sites": [["Hf", "3a", 0, 0, 0], ["Hf", "3a", 0, 0, 0.1877], ["Ge", "3a", 0, 0, 0.591], ["Sb", "3a", 0, 0, 0.7603]], "relaxed_in": "r²SCAN", "starting_structure": "a calculated one from the Alexandria database"}, "values": {"unscreened_plasma_energy_of_free_electrons_eV": 3.3, "least_unscreened_plasma_energy_over_polarisations_eV": 2.15, "polarisation_of_plasmon_and_onset": "across c", "lowest_plasmon_eV": 17.93, "interband_onset_eV": null, "reflectance_percent": {"450 nm": 44, "550 nm": 47, "633 nm": 46, "650 nm": 46}, "permittivity_at_633_nm": {"ε1": 9.3, "ε2": 18}, "dip_in_reflectance": {"wavelength_nm": 460, "reflectance_percent": 43}, "interband_ε2": {"0.5 eV": 16, "0.75 eV": 10, "1 eV": 16, "1.25 eV": 19, "1.5 eV": 19, "2 eV": 17, "3 eV": 18, "5 eV": 10}, "colour_CIELAB": {"L*": 74, "a*": -1, "b*": 2, "C*": 2}, "sunlight_absorbed_by_an_opaque_piece_percent": 53, "daylight_through_a_10_nm_film_percent": 25, "width_of_hyperbolic_range_eV": 0.0, "absorption_of_a_small_sphere_in_water_um2_per_um3": {"400 to 700 nm": 11, "700 to 1350 nm": 4.8}, "mean_interband_ε2_from_800_to_2500_nm": 16}, "ground_state": {"method": "r²SCAN", "program": "dft", "energy_above_hull_meV_per_atom": 87, "magnetic_order": "none"}, "notes_on_the_results": {"notes": ["The free electrons' plasma energy is 3.30 eV (3.7 across c and 2.2 along c). The plasmon is given for light polarised across c, where the crystal conducts best. That polarisation's ε₁ first rises through zero at 0.72 eV, but with an ε₂ of 10 that is too damped to count as a plasmon. The lowest zero that is sharp, or has little loss, is the plasmon at 17.93 eV.", "Up to 8 eV, the mean ε₂ of the transitions between bands has local peaks of 17 at 0.5 eV, 20 at 1.4 eV, 18 at 3.0 eV and 15 at 4.1 eV. For light polarised across c, the ε₂ of the transitions between bands is already over 1 at 0.3 eV, the lowest energy that is looked at, so no onset is given. A clear window, in which it stays under 1 just above the plasmon, is looked for only where the plasmon lies under 5 eV.", "At 633 nm, by axis, ε is 11 + 14i across c and 6.4 + 25i along c. Depending on the polarisation, it reflects 42% across c and 54% along c, a contrast of 11 points by the unrounded values.", "Between 0.5 and 5 eV, a small sphere of it in water absorbs with its most prominent peak at 0.69 eV, where its cross-section for each volume is 5.5 μm² per μm³ and ε is −2.6 + 10i for the polarisation that absorbs most. By 5 eV that cross-section has risen further, to 48. The sphere's plasmon needs ε₁ near −3.5 and a small ε₂.", "From 4.88 eV to 5.33 eV, ε₁ is negative for one polarisation and positive for another, and that is the widest of several such stretches. But to count as hyperbolic it has to be larger in size than ε₂ in both, and no such range is 0.05 eV wide. Within that stretch it comes nearest at 5.12 eV, where ε is 0.79 + 11i across c and −1.1 + 9.7i along c.", "The remaining notes are on the crystal's structure and ground state.", "The crystal lies 87 meV per atom above another structure of this formula, one built by analogy with a form of Hf₂SbP, in space group P6_3/mmc."]}, "run_times": {"this_property": ["r²SCAN single point with independent-particle optics (4 atoms, 864 k-points, 77 bands, k·p interpolation between the k-points): 64 s on 4 vCPUs (Intel Xeon)."]}}